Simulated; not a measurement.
{"formula": "Ca3Cu2Zn3", "space_group": "Cmcm", "property": "Bader charges", "method": {"name": "r²SCAN, with Bader's analysis of the density", "program": "our DFT code", "known_error": "In our tests on over 100 crystals, our DFT code's and VASP's mean charges of an element differed by 0.01 e in the median, and by about 0.3 e at most, in perchlorates, where our DFT code's match a calculation with all the electrons."}, "notes": ["Sites are numbered by element in the order of the structure's list, and are given only where an element's atoms differ by 0.05 e or more.", "A Bader charge is not an oxidation state: in a salt it's usually smaller, and in an alloy it also counts how the atoms share the space.", "Our own script averages the atoms' charges, and gives any maximum of the density on a bond between two like atoms of a non-metal or metalloid to those atoms.", "Electrons between the atoms, as in an electride, count as an atom's unless the density has a maximum there."], "structure": {"cell": {"a": 4.422, "b": 10.321, "c": 14.747}, "sites": [["Ca", "4c", 0, 0.1149, 0.25], ["Ca", "8f", 0, 0.4091, 0.1064], ["Cu", "8f", 0, 0.2938, 0.5965], ["Zn", "4c", 0, 0.8124, 0.25], ["Zn", "8f", 0, 0.124, 0.0373]], "relaxed_in": "r²SCAN", "starting_structure": "a calculated one from the Alexandria database"}, "values": {"mean_charges_e": {"Ca": 1.33, "Cu": -0.85, "Zn": -0.76}, "charges_of_unlike_sites_e": {"Zn1": -1.17, "Zn2": -0.55}, "mean_basin_volumes_Å3": {"Ca": 15.2, "Cu": 22.7, "Zn": 25.7}}, "ground_state": {"method": "r²SCAN", "program": "our DFT code", "energy_above_hull_meV_per_atom": 10, "magnetic_order": "none"}, "run_times": {"this_property": ["Our DFT code, r²SCAN single point with Bader charges (16 atoms, 288 k-points): 17 s on 16 vCPUs (AMD EPYC)."]}}